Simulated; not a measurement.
{"formula": "BaAl2Se4", "space_group": "Cccm", "property": "Seebeck coefficient against doping and temperature", "of": {"carriers": "holes"}, "method": {"name": "Boltzmann equation at a constant relaxation time, on r²SCAN's bands with spin–orbit coupling and without rVV10", "program": "The DFT code and BoltzTraP2 26.3.1", "known_error": "In our only tests with gaps over 1 eV in r²SCAN, on three oxides and TiCoSb, whose gaps reach 2.2 eV, it fell short of all 14 measured coefficients, typically by a third. Our checks add no k-points between the lines that a note describes, so a value can occasionally be off by several times what they show, above all where many bands cross near an edge, as in a supercell."}, "notes": ["Each mass is that of one parabolic band with as many holes and the same conductivity or Seebeck coefficient.", "The values without an axis are for grains of all orientations side by side.", "While one sign of carrier conducts, the coefficient depends on how the relaxation time changes with energy, and not on its length. The second set of values has scattering in proportion to the density of states, which in doped crystals missed measurements by more, nearly always falling short, and sometimes had the wrong sign.", "The highest power factor is sought among the dopings of 10¹⁷ to 10²¹ per cm³ that give the coefficient the carriers' own sign, and leave the Fermi level within 0.5 eV of the gap.", "Doping only moves the Fermi level in the static crystal's bands, which is crude at 10²¹ per cm³. Phonon drag and polarons are left out, and whether the crystal can be so doped or so heated isn't calculated.", "The remaining notes are on the crystal's structure and ground state.", "The gap in r²SCAN+rVV10 is typically 20 to 30% too narrow, by our tests."], "values": {"net_doping_per_cm3": [1e+18, 1e+19, 1e+20, 1e+21], "seebeck_coefficient_microvolt_per_K": {"300 K": [539, 346, 183, 64], "600 K": [666, 468, 277, 109], "900 K": [722, 523, 327, 143]}, "seebeck_coefficient_with_scattering_by_density_of_states_microvolt_per_K": {"300 K": [433, 241, 94, 26], "600 K": [565, 369, 186, 50], "900 K": [637, 439, 247, 78]}, "seebeck_coefficient_by_axis_microvolt_per_K": {"a": {"300 K": [571, 376, 203, 69], "600 K": [685, 487, 294, 119], "900 K": [736, 538, 341, 154]}, "b": {"300 K": [523, 330, 171, 60], "600 K": [654, 456, 267, 102], "900 K": [712, 514, 319, 136]}, "c": {"300 K": [533, 341, 180, 62], "600 K": [660, 463, 272, 104], "900 K": [716, 518, 322, 138]}}, "conductivity_over_relaxation_time_1e18_per_ohm_m_s": {"300 K": [0.023, 0.23, 2.1, 18], "600 K": [0.019, 0.19, 1.8, 15], "900 K": [0.015, 0.15, 1.5, 12]}, "conductivity_over_relaxation_time_by_axis_1e18_per_ohm_m_s": {"a": {"300 K": [0.017, 0.17, 1.8, 18], "600 K": [0.018, 0.18, 1.8, 16], "900 K": [0.015, 0.15, 1.5, 13]}, "b": {"300 K": [0.029, 0.28, 2.4, 18], "600 K": [0.021, 0.21, 2.0, 16], "900 K": [0.016, 0.16, 1.6, 12]}, "c": {"300 K": [0.023, 0.22, 2.0, 16], "600 K": [0.018, 0.18, 1.7, 14], "900 K": [0.014, 0.14, 1.4, 11]}}, "fermi_level_below_the_valence_band_top_eV": {"300 K": [-0.09, -0.03, 0.05, 0.19], "600 K": [-0.25, -0.13, -0.01, 0.16], "900 K": [-0.45, -0.27, -0.09, 0.12]}, "conductivity_mass_in_electron_masses": {"300 K": [1.2, 1.3, 1.4, 1.6], "600 K": [1.5, 1.5, 1.5, 1.9], "900 K": [1.9, 1.9, 1.9, 2.3]}, "seebeck_mass_in_electron_masses": {"300 K": [1.4, 1.5, 1.8, 2.2], "600 K": [1.9, 1.9, 2.0, 2.0], "900 K": [2.0, 2.0, 2.0, 1.9]}, "highest_power_factor_over_relaxation_time_1e10_W_per_m_K2_s": {"300 K": 9.0, "600 K": 20, "900 K": 26}, "doping_at_that_power_factor_per_cm3": {"300 K": 4e+20, "600 K": 5e+20, "900 K": 7e+20}, "seebeck_coefficient_at_that_power_factor_microvolt_per_K": {"300 K": 110, "600 K": 156, "900 K": 175}, "gap_of_these_bands_eV": 3.43}, "structure": {"cell": {"a": 6.192, "b": 11.353, "c": 11.385}, "sites": [["Ba", "4a", 0, 0, 0.25], ["Al", "8l", 0.0007, 0.2568, 0], ["Se", "8k", 0.25, 0.25, 0.1612], ["Se", "8l", 0.2404, 0.911, 0]], "relaxed_in": "r²SCAN+rVV10", "starting_structure": "a calculated one from the Materials Project"}, "ground_state": {"method": "r²SCAN+rVV10", "program": "dft", "energy_above_hull_meV_per_atom": 0, "magnetic_order": "none"}, "notes_on_the_results": {"notes": ["The bands have a gap of 3.43 eV, against a gap of 3.56 eV without spin–orbit coupling.", "Within 0.3 eV of their top, the valence bands have maxima at Γ (one valley), at Γ (one valley, 0.08 eV lower), at Γ (one valley, 0.18 eV lower) and at the zone-boundary point k = (0, 1, 0) (one valley, 0.29 eV lower). Here k is in the reciprocal axes of the conventional cell. Valleys with a barrier of under 15 meV between them count as one. Where two bands cross, the interpolation can make the crossing look like a valley.", "The sums count the calculated bands' states within 1.2 eV of the band edges, with BoltzTraP2's limit on the Fermi function's argument (fd._FD_XMAX) set to 60. For the second set, our script finds the mean squared velocity at each energy in bins of 0.005 meV, on up to eight randomly shifted k-meshes.", "BoltzTraP2 interpolated the bands from 253 k-points that symmetry leaves distinct, and misses further points near the edges by about 1 meV. The crystal's lattice planes lie up to 11.4 Å apart, so each k-point near a band edge was put on a line of 12 across the zone, at right angles to those planes. As a check, the sums were repeated with lines of half as many, and with a Fourier series that is smoother from one line to the next, each time with other random shifts. That changes the given tables of Seebeck coefficients and conductivities by 2% or less, with a coefficient's size taken as at least 86 μV/K and at most 500."]}, "run_times": {"this_property": ["r²SCAN single point, 2 runs (14 atoms): 11 s (24 k-points) and 21 s (108 k-points) on 4 vCPUs (AMD EPYC).", "r²SCAN single point with band energies (14 atoms, 24 k-points, bands at 50 k-points): 12 s on 16 vCPUs (AMD EPYC).", "r²SCAN single point with band energies (14 atoms, 24 k-points, bands at 14 k-points): 17 s on 4 vCPUs (AMD EPYC).", "r²SCAN+SOC single point with band energies, 3 runs (14 atoms, 24 k-points): from 80 s (bands at 26 k-points) to 2.4 min (bands at 67 k-points) on 4 vCPUs, summing to 5.3 min.", "r²SCAN+SOC single point with band energies (14 atoms, 24 k-points, bands at 162 k-points): 4.1 min on 16 vCPUs (Intel Xeon).", "BoltzTraP2, band interpolation and Boltzmann transport, 3 runs (14 atoms, 18 bands): from 17 s (179 irreducible k-points) to 24 s (253 irreducible k-points) on 4 vCPUs (AMD EPYC), summing to 58 s.", "BoltzTraP2, band interpolation and search for valleys (14 atoms, 18 bands, 97 irreducible k-points): 4 s on 4 vCPUs (Intel Xeon).", "Together these used 98 vCPU-minutes."]}}